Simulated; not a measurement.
{"formula": "Y2NiMnO6", "space_group": "C2/m", "property": "electric field gradients and quadrupole couplings", "method": {"name": "r²SCAN+U (U = 2.4 eV on Ni and 1.7 eV on Mn)", "program": "our DFT code", "known_error": "In our tests on 74 crystals, none a known magnet or with a U, 83 quadrupole couplings lay typically 10% from the measured ones, but small ones can be far off, and in four salts with nearly degenerate d orbitals Fe's Mössbauer splittings were mostly 1.6 to 3 times too large."}, "notes": ["The gradients are for atoms at rest. Vzz is the tensor's principal value of largest size. A coupling is the size of eQVzz/h, for the isotope's tabulated quadrupole moment Q (Stone, IAEA, INDC(NDS)-0833, 2021). A site's number counts its element's sites in the structure's order.", "The gradient at Ni is less sure than the known error says. In our repeats of gradients over 0.3 × 10²¹ V/m² that passed our other checks, our DFT code's and VASP's sizes differed by over a quarter at 17 of 48 sites of Ni and 12 of 44 of Ir, against 4% of all others.", "The gradients are those of the magnetic state, whose order, uneven filling of the orbitals or slight distortion can give a site a gradient or an asymmetry that the structure's symmetry forbids. Where it makes a site's atoms differ, the largest is given. An NQR line leaves out the hyperfine field of that order, which would split it.", "The remaining notes are on the crystal's structure and ground state.", "In our tests on oxides, the gap in r²SCAN with a U missed measured ones by 0.5 eV on average, and was about as often too wide as too narrow.", "r²SCAN+U can choose the wrong magnetic order, or give one to a crystal that really has none."], "caution": "The crystal's structure or ground state is in some doubt; see the notes after the results.", "structure": {"cell": {"a": 9.28, "b": 5.295, "c": 5.368, "beta": 124.45}, "sites": [["Y", "4i", 0.2493, 0, 0.7291], ["Ni", "2a", 0, 0, 0], ["Mn", "2d", 0, 0.5, 0.5], ["O", "4i", 0.2619, 0, 0.1553], ["O", "8j", 0.0618, 0.2545, 0.3211]], "relaxed_in": "r²SCAN+U (U = 2.4 eV on Ni and 1.7 eV on Mn)", "starting_structure": "a calculated one from the Alexandria database"}, "values": {"sites": {"Y": {"Vzz_1e21_V_per_m2": -8.94, "asymmetry": 0.6}, "Ni": {"Vzz_1e21_V_per_m2": 2.6, "asymmetry": 0.11, "isotope": "61Ni", "quadrupole_coupling_size_MHz": 10.2, "highest_NQR_line_MHz": 5.1}, "Mn": {"Vzz_1e21_V_per_m2": 1.2, "asymmetry": 0.47, "Vzz_axis": "towards a neighbouring O", "isotope": "55Mn", "quadrupole_coupling_size_MHz": 9.6, "highest_NQR_line_MHz": 2.77}, "O1": {"Vzz_1e21_V_per_m2": 7.34, "asymmetry": 0.16, "isotope": "17O", "quadrupole_coupling_size_MHz": 4.54, "highest_NQR_line_MHz": 1.36}, "O2": {"Vzz_1e21_V_per_m2": 6.5, "asymmetry": 0.06, "isotope": "17O", "quadrupole_coupling_size_MHz": 4.03, "highest_NQR_line_MHz": 1.21}}}, "ground_state": {"method": "r²SCAN+U", "program": "our DFT code", "energy_above_hull_meV_per_atom": 54, "magnetic_order": "ferromagnetic"}, "notes_on_the_results": {"notes": ["By Löwdin's projections, Mn's d orbitals hold 4.99 electrons, and dxy + dx²−y² − (dxz + dyz)/2 − dz² is 0.00, with z along the axis of Vzz. These counts move charge from anions to cations, so they compare only between sites with like neighbours, and to about 0.03 electron. A positive imbalance makes Vzz more positive, but uneven p orbitals, which aren't counted, often outweigh it.", "The remaining notes are on the crystal's structure and ground state.", "The crystal lies 54 meV per atom above another structure of this formula, one from the Materials Project in space group P2_1/c."]}, "run_times": {"this_property": ["Our DFT code, r²SCAN+U single point with electric field gradients (10 atoms, 384 k-points, spin-polarised): 17 s on 16 vCPUs (AMD EPYC).", "Our DFT code, r²SCAN+U single point (10 atoms, 384 k-points, spin-polarised): 24 s on 16 vCPUs (AMD EPYC).", "Together these used 11 vCPU-minutes."]}}